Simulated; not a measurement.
{"formula": "Ti8ZnBi2", "space_group": "C2/m", "property": "relaxed structure and formation energy", "method": {"name": "r²SCAN", "program": "our DFT code", "known_error": "On alloys and other crystals with few anions or none in our tests, it missed measured formation enthalpies by 0.05 eV per atom and volumes by 1.5% on average. Its competing phases and elements may have used any of our builds. Put on one zero, their energies agreed within 0.13 meV per atom in nine of ten, but about one magnetic run in fifty ended in another state."}, "notes": ["A learned potential took the relaxation's first steps, and DFT finished it. No distortion of lower symmetry was looked for, except any that an order of spins or orbitals brings, so the crystal may be unstable against one.", "The values with spin–orbit coupling rest on a further run, with no atom moved and the spins started along c. All the others leave it out. In our tests on six compounds, our DFT code and VASP differed by 0.01 eV per atom on average in the coupling's effect on the formation energy.", "The hull is built from a list of measured and predicted phases of these elements, in the same method. Most of those were relaxed by a learned potential and then loosely by DFT, which in a few left the potential's cell as it was.", "In our tests the cohesive energies of 22 transition metals missed by 0.4 eV per atom on average, and a compound carries its elements' errors in proportion.", "Without spin–orbit coupling, which lowers free atoms of Tl, Pb, Bi and Po, the cohesive energy is too high.", "The states at the Fermi level are averaged over about 0.1 eV.", "A label such as Ti1 counts that element's sites, in the structure's order.", "The formation energy is relative to ω-Ti (lower in r²SCAN than its usual form), hcp Zn and rhombohedral Bi.", "Our list of phases has no other structure of this formula, so none was compared.", "r²SCAN can give a metal moments that are too large, or that the real one lacks, and can choose the wrong order."], "caution": "Some of these results are doubtful; see the notes after them.", "structure": {"cell": {"a": 15.955, "b": 3.84, "c": 7.102, "beta": 110.06}, "sites": [["Ti", "4i", 0.0759, 0, 0.4429], ["Ti", "4i", 0.1717, 0, 0.926], ["Ti", "4i", 0.366, 0, 0.8026], ["Ti", "4i", 0.4592, 0, 0.2424], ["Zn", "2a", 0, 0, 0], ["Bi", "4i", 0.2907, 0, 0.3386]], "relaxed_in": "r²SCAN", "before_relaxation": {"source": "a calculated one from the Alexandria database", "space_group": "C2/m", "cell": {"a": 15.882, "b": 3.878, "c": 7.054, "beta": 109.84}, "sites": [["Ti", "4i", 0.0756, 0, 0.4431], ["Ti", "4i", 0.1693, 0, 0.9238], ["Ti", "4i", 0.3702, 0, 0.81], ["Ti", "4i", 0.4594, 0, 0.2378], ["Zn", "2a", 0, 0, 0], ["Bi", "4i", 0.2887, 0, 0.3394]]}}, "values": {"formation_energy_eV_per_atom": -0.125, "energy_above_hull_meV_per_atom": 62, "cohesive_energy_eV_per_atom": 4.08, "band_gap_eV": 0.0, "states_at_fermi_level_per_eV_per_atom": 0.52, "unenhanced_sommerfeld_coefficient_mJ_per_K2_per_mol_of_atoms": 1.24, "density_g_per_cm3": 7.04, "volume_Å3_per_atom": 18.58, "magnetic_order": "antiferromagnetic", "kind_of_order_is_decided_in_this_method": true, "net_moment_μB_per_formula_unit": 0.0, "formation_energy_with_spin_orbit_eV_per_atom": -0.108, "band_gap_with_spin_orbit_eV": 0.0, "states_at_fermi_level_with_spin_orbit_per_eV_per_atom": 0.54, "dimensions_of_bonding": 3, "is_polar": false, "nearest_neighbours_Å": {"Ti–Ti": 2.71, "Ti–Zn": 2.8, "Ti–Bi": 2.89}, "neighbours": {"Ti1": "8 Ti at 2.71 to 3.24 Å, 2 Bi at 2.89 Å and 1 Zn at 2.96 Å", "Ti2": "8 Ti at 2.79 to 3.50 Å, 3 Bi at 2.89 Å and 1 Zn at 2.96 Å", "Ti3": "2 Zn at 2.86 Å, 7 Ti (6 at 2.91 to 2.96 and 1 at 3.50 Å) and 3 Bi (2 at 3.04 and 1 at 3.10 Å)", "Ti4": "9 Ti at 2.71 to 3.44 Å, 2 Zn at 2.80 Å and 1 Bi at 2.99 Å", "Zn": "12 Ti (4 at 2.80, 4 at 2.86 and 4 at 2.96 Å) [cuboctahedron]", "Bi": "9 Ti at 2.89 to 3.10 Å"}, "shortest_distances_of_other_pairs_Å": {"Bi–Bi": 3.56, "Zn–Zn": 3.84}, "lowest_mixture_of_other_formulas": [{"formula": "Ti3Bi", "space_group": "C2/m", "share_of_atoms": 0.727, "formation_energy_eV_per_atom": -0.189, "structure_is_from": "our own calculations"}, {"formula": "Ti2Zn", "space_group": "I4/mmm", "share_of_atoms": 0.273, "formation_energy_eV_per_atom": -0.18, "structure_is_from": "the Materials Project"}], "energy_above_that_mixture_meV_per_atom": 62}, "notes_on_the_results": {"notes": ["In its magnetic order, a distortion strains the crystal by up to 0.3% and shifts atoms by up to 0.01 Å, which is averaged out in the structure that is given."]}, "run_times": {"relaxation_and_ground_state": ["The learned potential PET-MAD, first guess at the structure, which DFT may not use (11 atoms): 9 s on 4 vCPUs (AMD EPYC).", "Our DFT code, r²SCAN single point (11 atoms, 48 k-points, spin-polarised): 1.9 min on 4 vCPUs (AMD EPYC).", "Our DFT code, r²SCAN single point (11 atoms, 240 k-points, spin-polarised, light settings): 3.2 min on 16 vCPUs (AMD EPYC).", "Our DFT code, r²SCAN relaxation, 3 runs (spin-polarised): from 55 s (11 atoms, 200 k-points, 7 steps) to 76 s (22 atoms, 120 k-points, 6 steps) on 16 vCPUs (AMD EPYC), summing to 3.2 min.", "Our DFT code, r²SCAN single point (11 atoms, 240 k-points, light settings): 16 s on 4 vCPUs (AMD EPYC).", "Our DFT code, r²SCAN single point, 46 runs (spin-polarised): from 11 s (11 atoms, 240 k-points, light settings) to 1.9 min (22 atoms, 240 k-points) on 16 vCPUs, summing to 22 min.", "Our DFT code, r²SCAN single point with band energies (22 atoms, 240 k-points, bands at 314 k-points, spin-polarised): 3.7 min on 16 vCPUs (AMD EPYC).", "Our DFT code, r²SCAN single point with density of states (22 atoms, 4×4×4 k-mesh, 8×8×8 k-mesh for the density of states, spin-polarised): 66 s on 16 vCPUs (AMD EPYC).", "Our DFT code, r²SCAN+SOC single point with density of states (22 atoms, 4×4×4 k-mesh, 8×8×8 k-mesh for the density of states): 6.3 min on 16 vCPUs (AMD EPYC).", "Together these used 11 vCPU-hours."]}}